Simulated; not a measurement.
{"formula": "ScMg", "space_group": "P4/nmm", "property": "electric field gradients and quadrupole couplings", "method": {"name": "r²SCAN", "program": "dft", "known_error": "In our tests on 74 crystals, none a known magnet or with a U, 83 quadrupole couplings lay typically 10% from the measured ones, but small ones can be far off, and in four salts with nearly degenerate d orbitals Fe's Mössbauer splittings were mostly 1.6 to 3 times too large."}, "notes": ["The gradients are for atoms at rest. Vzz is the tensor's principal value of largest size. A coupling is the size of eQVzz/h, for the isotope's tabulated quadrupole moment Q (Stone, IAEA, INDC(NDS)-0833, 2021).", "The gradients are those of the magnetic state, whose order, uneven filling of the orbitals or slight distortion can give a site a gradient or an asymmetry that the structure's symmetry forbids. Where it makes a site's atoms differ, the largest is given. An NQR line leaves out the hyperfine field of that order, which would split it."], "caution": "Some of these results are doubtful; see the notes after them.", "structure": {"origin_choice": 2, "cell": {"a": 3.256, "c": 8.949}, "sites": [["Sc", "2c", 0.25, 0.25, 0.1261], ["Mg", "2c", 0.25, 0.25, 0.6185]], "relaxed_in": "r²SCAN", "starting_structure": "a calculated one from the Alexandria database"}, "values": {"sites": {"Sc": {"Vzz_1e21_V_per_m2": 0.11, "asymmetry": 0.0, "Vzz_axis": "along c", "isotope": "45Sc", "quadrupole_coupling_size_MHz": 0.582, "highest_NQR_line_MHz": 0.125}, "Mg": {"Vzz_1e21_V_per_m2": -0.12, "asymmetry": 0.0, "isotope": "25Mg", "quadrupole_coupling_size_MHz": 0.592, "highest_NQR_line_MHz": 0.178}}}, "ground_state": {"method": "r²SCAN", "program": "dft", "energy_above_hull_meV_per_atom": 0, "magnetic_order": "ferromagnetic", "kind_of_order_is_decided_in_this_method": false}, "notes_on_the_results": {"notes": ["At Mg, a coarser mesh of k-points may change the gradient by up to a quarter, or by 0.04 × 10²¹ V/m² where it is small.", "The remaining notes are on the crystal's structure and ground state.", "The magnetic order is undecided, since the lowest states are too close to rank with confidence. DFT often gives a metal weak moments that the real one lacks, so this one's may not be real."]}, "run_times": {"this_property": ["r²SCAN single point with electric field gradients, 2 runs (4 atoms, spin-polarised): 26 s (4,056 k-points) and 49 s (10,368 k-points) on 16 vCPUs (AMD EPYC)."]}}